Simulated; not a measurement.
{"material": "amorphous SiO₂/largely crystalline HfO₂ with an oxide layer of 75% Mo and 25% Sc", "family": "dipole layers between amorphous silica and largely crystalline hafnia", "design": {"dopant": "Sc", "codopant": "Mo", "share": 75}, "added_cations_1e14_per_cm2": {"Mo": 5.44, "Sc": 1.81}, "method": "Learned potentials made this structure. NEP89 quenched the two films, and PET-MAD relaxed them, and then, with every mass set to 25 u, melted the middle of the stack at 5000 K, held it at 3200 K for 4.5 ps, cooled it to 1400 K in 9 ps and then to 100 K, and relaxed it. r²SCAN at 500 eV (PAW, Γ point, dipole correction) then relaxed it for up to 12 steps, towards 0.12 eV/Å. Atoms tagged 0 stayed where the potentials put them, and those tagged 2 moved as one body. The undoped stacks' and crystalline oxides' values were calculated beforehand in the DFT code, with the same PAW files. A threshold shift is the vacuum step of a blank, which is the same stack with a layer of HfO₂, less this stack's.", "check_against_measurements": "This method missed its check: for six elements, differences between mean shifts were 0.32 V off, where 0.25 was allowed and predicting no change gives 0.44. That supports a large change's direction, and not its size. The other quantities are unchecked. No measured shift was compared for Mo. Measured with Sc alone, in other stacks: −0.05 V for a whole film of its oxide, with fixed charge taken out (Adachi et al., ECS Transactions 11(4), 157, 2007).", "limits": "There is no silicon channel, gate metal or fixed charge, and the layer was put at the interface by hand. The potentials have no explicit long-range electrostatics. PET-MAD's energies favour large dipoles more than r²SCAN's do, so it probably exaggerates differences between layers. The slab's free faces can set its gap. The melt's height is fixed by an assumed volume for each oxide, which the added thickness mostly repeats.", "note": "This is one small glass. Its step scatters from glass to glass by 0.6 to 1.2 V, depending on the layer, so only the mean of many is a prediction. A state's shares are as the DFT code divides it among the atoms, and another division would give other shares.", "zero_of_the_shifts": "The blank only adds HfO₂ to HfO₂, which should shift nothing, yet its vacuum step lies 0.26 ± 0.05 V from that of the stack with no layer, for an unknown cause. So the zero of these shifts is unsure by about that much, and those from the blank were mostly more negative than the measured ones. This layer's mean shift is negative from the blank and positive from the stack with no layer, so the calculation doesn't show which way it moves a threshold.", "threshold_shift_of_all_cells_V": {"mean": -0.142, "standard_error": 0.07, "cells": 127, "mean_from_the_stack_with_no_layer": 0.121}, "r2SCAN": {"vacuum_step_hafnia_less_silica_eV": -1.604, "slab_gap_eV": 2.19, "highest_filled_state_shares": {"Si": 0.0, "O": 0.97, "Hf": 0.0, "Sc": 0.0, "Mo": 0.03}, "lowest_empty_state_shares": {"Si": 0.01, "O": 0.39, "Hf": 0.01, "Sc": 0.01, "Mo": 0.57}, "threshold_shift_V": 0.363, "largest_force_left_eV_per_angstrom": 0.118, "dopants": {"Mo": {"effective_coordination_number": 4.27, "oxygen_bond_angstrom": 1.812, "share_of_its_oxygens_on_Si": 0.26, "share_of_its_oxygens_on_Hf": 0.44}, "Sc": {"effective_coordination_number": 4.47, "oxygen_bond_angstrom": 2.028, "share_of_its_oxygens_on_Si": 0.44, "share_of_its_oxygens_on_Hf": 0.22}}, "Si_O_Si_bridges": 41, "oxygens_on_one_Si": 13, "O_O_bonds": 0}, "structure_from_the_learned_potentials": {"cell_angstrom": [10.5, 10.5, 30.0], "elements": "Si Si O O O O Si Si O Si Si Si O O Si O O O O O Si Si Si O Si Si O O Si Si O Si O O O O O Si Si O O O O O O O O O O O Si O Si O O O Si O O O Si O O O O O O O O Si Si O O O O O Hf Hf Hf O O O Hf O O O O O Hf O Hf O Hf O O O O Hf O O Hf O Hf Hf Hf O O Hf Hf O Hf O O O O O Hf O O O O O Hf Hf Hf O Hf O Hf O O O O O O Hf O O O O O Hf O Hf O O O Sc Mo O O O Mo O O Mo O Mo O Sc O O O O Mo O O O O O O Mo O", "tags": "11101110100010000010101010011111000100001110011001001010010111100110010111211111121212222121212112221222111211222212111221212112221111222222112111111111111111111111111111111", "positions_angstrom": [[1.74, 10.358, 12.198], [8.095, 1.069, 9.074], [1.98, 5.712, 9.456], [2.651, 1.291, 7.105], [2.916, 0.169, 13.227], [7.814, 4.188, 13.467], [4.658, 8.028, 11.791], [8.625, 1.405, 5.996], [9.145, 9.754, 12.384], [2.862, 2.906, 7.036], [1.826, 6.92, 8.388], [10.411, 3.842, 5.946], [2.944, 9.46, 15.835], [6.499, 3.457, 7.269], [7.624, 4.631, 7.313], [4.256, 3.054, 6.114], [7.015, 5.874, 6.489], [8.949, 10.359, 5.573], [5.668, 6.765, 11.581], [7.37, 8.236, 5.447], [9.402, 0.678, 11.79], [3.783, 0.12, 7.143], [2.625, 4.294, 9.897], [3.461, 9.398, 6.112], [6.963, 7.824, 11.523], [7.291, 8.768, 8.654], [8.755, 1.414, 7.639], [5.024, 0.347, 17.133], [8.903, 3.475, 12.527], [7.567, 3.904, 10.08], [8.586, 1.87, 12.517], [5.014, 3.835, 11.777], [2.096, 7.242, 5.242], [6.136, 8.044, 7.764], [7.091, 1.838, 5.51], [2.927, 4.789, 17.144], [9.135, 4.276, 6.859], [0.604, 6.722, 5.73], [6.324, 7.329, 6.3], [3.176, 3.6, 8.494], [0.592, 1.184, 12.128], [1.043, 9.01, 12.612], [7.33, 2.376, 9.604], [7.843, 4.937, 8.877], [9.776, 2.42, 5.364], [7.56, 7.991, 10.029], [1.59, 8.386, 9.05], [1.421, 3.504, 6.529], [3.222, 7.095, 7.565], [8.87, 4.019, 11.017], [3.409, 7.758, 6.087], [8.639, 8.682, 7.694], [4.999, 1.877, 16.657], [4.869, 7.239, 5.578], [3.647, 8.218, 10.58], [10.0, 7.893, 5.465], [8.78, 8.806, 6.046], [2.207, 10.413, 10.65], [7.026, 10.352, 8.901], [6.32, 4.29, 10.983], [1.197, 2.888, 12.243], [4.782, 2.258, 11.864], [1.538, 3.35, 10.718], [5.224, 0.85, 6.918], [3.758, 9.966, 8.604], [10.452, 3.641, 12.935], [3.791, 4.575, 10.992], [0.204, 5.249, 5.109], [0.657, 6.54, 7.347], [2.796, 9.265, 9.69], [5.748, 2.313, 6.397], [9.253, 0.73, 10.174], [8.975, 5.696, 20.795], [4.954, 5.248, 19.151], [7.93, 2.57, 24.886], [6.377, 9.319, 21.355], [6.34, 6.275, 17.714], [4.15, 3.232, 19.59], [1.391, 7.938, 20.237], [8.98, 9.48, 21.252], [4.436, 7.302, 17.915], [2.68, 6.074, 24.879], [5.219, 7.774, 20.586], [10.372, 2.572, 24.828], [10.315, 6.942, 13.97], [7.932, 6.068, 24.881], [2.674, 9.573, 24.883], [10.326, 7.825, 22.872], [9.077, 7.822, 24.458], [6.177, 2.51, 15.589], [6.49, 9.569, 23.358], [2.494, 2.271, 18.561], [9.078, 0.819, 24.46], [1.005, 6.168, 21.191], [7.603, 4.316, 23.069], [4.868, 9.568, 19.508], [6.941, 7.596, 19.284], [3.824, 0.821, 24.458], [5.076, 0.82, 22.874], [7.605, 0.817, 23.072], [9.128, 0.914, 21.006], [5.077, 7.819, 22.872], [3.824, 7.822, 24.455], [3.826, 4.322, 24.46], [5.699, 0.588, 20.593], [3.818, 1.426, 20.506], [10.424, 3.947, 18.774], [1.24, 6.074, 23.352], [3.869, 9.315, 17.712], [1.113, 2.525, 21.196], [6.49, 6.068, 23.357], [7.604, 7.821, 23.07], [5.076, 4.32, 22.875], [10.328, 0.821, 22.873], [5.944, 2.862, 20.823], [10.373, 6.074, 24.826], [8.354, 7.671, 20.809], [5.188, 0.197, 14.338], [5.159, 2.769, 17.99], [2.354, 7.825, 23.064], [2.355, 0.824, 23.067], [8.851, 3.069, 20.905], [6.489, 2.567, 23.358], [7.366, 4.397, 20.467], [1.238, 9.574, 23.353], [10.38, 0.866, 19.444], [1.918, 0.885, 20.006], [10.368, 9.574, 24.828], [1.241, 2.573, 23.355], [2.679, 2.573, 24.884], [0.323, 3.928, 16.094], [1.412, 9.697, 21.214], [3.672, 2.189, 15.766], [10.499, 8.357, 16.414], [5.115, 9.569, 24.826], [9.077, 4.318, 24.456], [5.121, 2.569, 24.832], [5.123, 6.073, 24.832], [7.926, 9.57, 24.891], [2.355, 4.323, 23.069], [2.594, 4.641, 19.775], [0.126, 4.331, 20.744], [10.327, 4.319, 22.87], [9.572, 0.95, 17.634], [8.033, 4.515, 15.884], [2.37, 2.879, 13.286], [8.06, 7.437, 12.592], [4.0, 1.818, 13.592], [9.234, 8.041, 17.457], [8.554, 9.744, 17.551], [5.675, 5.362, 15.88], [10.4, 6.933, 11.229], [4.251, 9.243, 14.617], [6.515, 6.211, 21.282], [5.292, 8.346, 15.645], [9.97, 7.849, 12.583], [9.698, 6.038, 17.404], [6.556, 4.163, 14.89], [7.485, 4.849, 18.549], [1.932, 2.674, 16.663], [2.248, 9.718, 18.784], [7.727, 7.342, 16.691], [3.318, 7.34, 20.355], [3.885, 8.047, 13.224], [3.117, 5.853, 18.497], [8.616, 2.603, 17.377], [9.872, 7.93, 19.305], [0.642, 1.21, 16.598], [5.253, 4.148, 13.446], [1.738, 6.973, 18.38], [5.923, 9.098, 11.836], [9.532, 4.292, 17.2], [7.497, 0.876, 19.892]]}, "structure_after_r2SCAN": {"cell_angstrom": [10.5, 10.5, 30.0], "elements": "Si Si O O O O Si Si O Si Si Si O O Si O O O O O Si Si Si O Si Si O O Si Si O Si O O O O O Si Si O O O O O O O O O O O Si O Si O O O Si O O O Si O O O O O O O O Si Si O O O O O Hf Hf Hf O O O Hf O O O O O Hf O Hf O Hf O O O O Hf O O Hf O Hf Hf Hf O O Hf Hf O Hf O O O O O Hf O O O O O Hf Hf Hf O Hf O Hf O O O O O O Hf O O O O O Hf O Hf O O O Sc Mo O O O Mo O O Mo O Mo O Sc O O O O Mo O O O O O O Mo O", "tags": "11101110100010000010101010011111000100001110011001001010010111100110010111211111121212222121212112221222111211222212111221212112221111222222112111111111111111111111111111111", "positions_angstrom": [[1.76, 10.436, 12.181], [8.08, 1.084, 9.074], [1.956, 5.714, 9.447], [2.651, 1.291, 7.105], [2.994, 0.302, 13.127], [7.849, 4.265, 13.399], [4.701, 8.13, 11.832], [8.625, 1.405, 5.996], [9.182, 9.802, 12.385], [2.862, 2.906, 7.036], [1.826, 6.92, 8.388], [10.411, 3.842, 5.946], [2.984, 9.933, 15.733], [6.499, 3.457, 7.269], [7.624, 4.631, 7.313], [4.256, 3.054, 6.114], [7.015, 5.874, 6.489], [8.949, 10.359, 5.573], [5.684, 6.841, 11.651], [7.37, 8.236, 5.447], [9.417, 0.73, 11.794], [3.783, 0.12, 7.143], [2.646, 4.323, 9.883], [3.461, 9.398, 6.112], [7.001, 7.871, 11.54], [7.291, 8.768, 8.654], [8.755, 1.414, 7.639], [5.189, 0.729, 17.039], [8.929, 3.508, 12.497], [7.579, 3.902, 10.063], [8.612, 1.906, 12.553], [5.056, 4.037, 11.766], [2.096, 7.242, 5.242], [6.136, 8.044, 7.764], [7.091, 1.838, 5.51], [3.075, 5.191, 17.042], [9.135, 4.276, 6.859], [0.604, 6.722, 5.73], [6.324, 7.329, 6.3], [3.176, 3.6, 8.494], [0.609, 1.252, 12.131], [1.091, 9.102, 12.684], [7.284, 2.38, 9.601], [7.843, 4.937, 8.877], [9.776, 2.42, 5.364], [7.568, 7.997, 10.032], [1.604, 8.378, 9.069], [1.421, 3.504, 6.529], [3.222, 7.095, 7.565], [8.912, 3.963, 10.96], [3.409, 7.758, 6.087], [8.639, 8.682, 7.694], [5.135, 2.263, 16.598], [4.869, 7.239, 5.578], [3.667, 8.305, 10.638], [10.0, 7.893, 5.465], [8.78, 8.806, 6.046], [2.158, 10.445, 10.615], [7.026, 10.352, 8.901], [6.375, 4.41, 10.96], [1.208, 2.956, 12.255], [4.845, 2.462, 11.912], [1.596, 3.374, 10.736], [5.224, 0.85, 6.918], [3.758, 9.966, 8.604], [10.462, 3.717, 12.924], [3.82, 4.694, 10.941], [0.204, 5.249, 5.109], [0.657, 6.54, 7.347], [2.792, 9.286, 9.695], [5.748, 2.313, 6.397], [9.242, 0.781, 10.183], [9.08, 6.101, 20.636], [5.082, 5.597, 19.07], [8.026, 2.979, 24.705], [6.504, 9.704, 21.17], [6.478, 6.656, 17.565], [4.251, 3.628, 19.498], [1.504, 8.348, 20.065], [9.109, 9.889, 21.076], [4.6, 7.668, 17.939], [2.776, 6.483, 24.699], [5.318, 8.157, 20.387], [10.467, 2.982, 24.648], [10.352, 7.031, 14.035], [8.028, 6.477, 24.7], [2.769, 9.982, 24.703], [10.421, 8.234, 22.691], [9.172, 8.23, 24.278], [6.317, 2.859, 15.536], [6.585, 9.978, 23.178], [2.619, 2.693, 18.405], [9.173, 1.228, 24.28], [1.097, 6.582, 21.013], [7.698, 4.725, 22.888], [4.957, 9.954, 19.367], [7.075, 7.994, 19.101], [3.919, 1.23, 24.278], [5.172, 1.229, 22.693], [7.701, 1.226, 22.892], [9.246, 1.324, 20.821], [5.172, 8.228, 22.691], [3.92, 8.231, 24.275], [3.922, 4.731, 24.28], [5.815, 0.978, 20.421], [3.923, 1.803, 20.352], [10.542, 4.383, 18.589], [1.336, 6.483, 23.172], [4.041, 9.676, 17.554], [1.211, 2.921, 21.016], [6.586, 6.477, 23.177], [7.7, 8.23, 22.89], [5.172, 4.729, 22.695], [10.423, 1.23, 22.692], [6.079, 3.24, 20.733], [10.468, 6.482, 24.645], [8.461, 8.083, 20.643], [5.269, 0.42, 14.228], [5.303, 3.139, 17.934], [2.45, 8.234, 22.884], [2.451, 1.233, 22.887], [8.966, 3.477, 20.717], [6.585, 2.976, 23.178], [7.471, 4.8, 20.32], [1.333, 9.983, 23.173], [10.484, 1.271, 19.243], [2.03, 1.266, 19.792], [10.464, 9.983, 24.648], [1.336, 2.982, 23.175], [2.774, 2.982, 24.704], [0.426, 4.366, 15.915], [1.517, 10.111, 21.037], [3.814, 2.558, 15.698], [10.564, 8.77, 16.212], [5.21, 9.978, 24.646], [9.173, 4.727, 24.276], [5.216, 2.978, 24.652], [5.218, 6.482, 24.651], [8.021, 9.979, 24.711], [2.45, 4.732, 22.888], [2.704, 5.033, 19.681], [0.233, 4.736, 20.558], [10.422, 4.728, 22.69], [9.662, 1.36, 17.442], [8.115, 4.973, 15.736], [2.353, 2.977, 13.326], [8.11, 7.478, 12.596], [4.028, 2.002, 13.588], [9.321, 8.441, 17.278], [8.65, 10.144, 17.391], [5.711, 5.691, 15.795], [10.498, 6.981, 11.311], [4.261, 9.53, 14.548], [6.63, 6.626, 21.11], [5.23, 8.716, 15.749], [10.025, 7.917, 12.633], [9.798, 6.473, 17.244], [6.608, 4.509, 14.799], [7.615, 5.251, 18.402], [2.036, 3.117, 16.514], [2.385, 10.1, 18.611], [7.806, 7.745, 16.506], [3.412, 7.724, 20.249], [3.948, 8.196, 13.275], [3.239, 6.241, 18.412], [8.745, 3.032, 17.207], [9.979, 8.336, 19.124], [0.754, 1.643, 16.45], [5.278, 4.47, 13.397], [1.874, 7.369, 18.225], [5.987, 9.171, 11.838], [9.629, 4.725, 17.013], [7.61, 1.278, 19.72]]}, "run_times": ["melt and quench of 2 cells with the learned potential PET-MAD, 64 runs (173 atoms): 3,276 to 6,754 s each on 4 vCPUs (AMD EPYC).", "r²SCAN relaxation, 128 runs (173 atoms): 110 to 1,056 s each on 16 vCPUs (AMD EPYC, Intel Xeon).", "HSE06 single point, 4 runs (173 atoms): 512 to 878 s each on 16 vCPUs (AMD EPYC, Intel Xeon)."]}